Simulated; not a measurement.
{"formula": "TiVGaC", "space_group": "P-6m2", "property": "optical response and colour of a metal", "method": {"name": "r²SCAN", "program": "dft", "known_error": "In our tests on 21 metals, its reflectance near 633 nm missed the measured one by 4 percentage points in the median, but by 19 to 28 in copper, TiN and AuAl₂, and in an earlier test by 38 in VN."}, "notes": ["The spectrum is that of independent particles, without local fields or spin–orbit coupling. The free electrons' damping isn't calculated, but taken as 0.1 eV. The transitions between bands are smeared by 0.1 eV, and their lifetimes, which would smooth peaks and dips, are left out.", "A reflectance is a flat surface's at normal incidence, and the colour is that of its mirror reflection in daylight. They and ε are means over polarisations. The film is free-standing and has that mean ε, and the sunlight is AM1.5G. The sphere is far smaller than the wavelength, and a value for a range is a mean over photon energy.", "The lowest plasmon is taken as the first energy at which ε₁ rises through zero with an ε₂ under 2, or under 5 if that zero is sharp. The strongest peak of energy loss can lie far higher. Over 8 eV ε₁ often grazes zero, so the plasmon can be many eV wide, and another zero could have counted. Its energy hasn't been tested against measurement."], "structure": {"cell": {"a": 2.975, "c": 13.131}, "sites": [["Ti", "2g", 0, 0, 0.3321], ["V", "2h", "1/3", "2/3", 0.1586], ["Ga", "1a", 0, 0, 0], ["Ga", "1d", "1/3", "2/3", 0.5], ["C", "2i", "2/3", "1/3", 0.2417]], "relaxed_in": "r²SCAN", "starting_structure": "a calculated one from the Open Quantum Materials Database"}, "values": {"unscreened_plasma_energy_of_free_electrons_eV": 2.95, "least_unscreened_plasma_energy_over_polarisations_eV": 2.23, "polarisation_of_plasmon_and_onset": "across c", "lowest_plasmon_eV": 17.43, "interband_onset_eV": null, "reflectance_percent": {"450 nm": 48, "550 nm": 50, "633 nm": 50, "650 nm": 50}, "permittivity_at_633_nm": {"ε1": 5.7, "ε2": 19}, "interband_ε2": {"0.5 eV": 50, "0.75 eV": 33, "1 eV": 36, "1.25 eV": 27, "1.5 eV": 24, "2 eV": 19, "3 eV": 16, "5 eV": 16}, "colour_CIELAB": {"L*": 76, "a*": 0, "b*": 1, "C*": 1}, "sunlight_absorbed_by_an_opaque_piece_percent": 47, "daylight_through_a_10_nm_film_percent": 23, "width_of_hyperbolic_range_eV": 0.0, "absorption_of_a_small_sphere_in_water_um2_per_um3": {"400 to 700 nm": 12, "700 to 1350 nm": 4.8}, "mean_interband_ε2_from_800_to_2500_nm": 33}, "ground_state": {"method": "r²SCAN", "program": "dft", "energy_above_hull_meV_per_atom": 5, "magnetic_order": "none"}, "notes_on_the_results": {"notes": ["The free electrons' plasma energy is 2.95 eV (3.3 across c and 2.2 along c). The plasmon is given for light polarised across c, where the crystal conducts best. That polarisation's ε₁ first rises through zero at 0.66 eV, but with an ε₂ of 44 that is too damped to count as a plasmon. The lowest zero that is sharp, or has little loss, is the plasmon at 17.43 eV.", "Up to 8 eV, the mean ε₂ of the transitions between bands has a local peak of 16 at 4.6 eV. For light polarised across c, the ε₂ of the transitions between bands is already over 1 at 0.3 eV, the lowest energy that is looked at, so no onset is given. A clear window, in which it stays under 1 just above the plasmon, is looked for only where the plasmon lies under 5 eV.", "At 633 nm, depending on the polarisation, it reflects 52% across c and 45% along c, a contrast of 8 points by the unrounded values.", "Between 0.5 and 5 eV, a small sphere of it in water absorbs with its most prominent peak at 3.88 eV, where its cross-section for each volume is 28 μm² per μm³ and ε is 1.5 + 11i for the polarisation that absorbs most. By 5 eV that cross-section has risen further, to 34. The sphere's plasmon needs ε₁ near −3.5 and a small ε₂.", "From 4.60 eV to 5.06 eV, ε₁ is negative for one polarisation and positive for another, and that is the widest of several such stretches. But to count as hyperbolic it has to be larger in size than ε₂ in both, and no such range is 0.05 eV wide. Within that stretch it comes nearest at 4.84 eV, where ε is −2.3 + 14i across c and 7.7 + 16i along c."]}, "run_times": {"this_property": ["r²SCAN single point with independent-particle optics (8 atoms, 900 k-points, 96 bands, k·p interpolation between the k-points): 77 s on 4 vCPUs (AMD EPYC)."]}}